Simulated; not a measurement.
{"formula": "NaBaZrF7", "space_group": "Pnma", "property": "band gap under pressure", "method": {"name": "r²SCAN, from cells of slightly less and more volume with the shape and atoms relaxed, at 0 K", "program": "dft", "known_error": "In our tests of r²SCAN on nine mostly stiff crystals without moments, the gap's dE/d ln V was on average 1.0 eV from the measured one and its dE/dP 7 meV per GPa, though a soft crystal's error per GPa can be many times that."}, "notes": ["The remaining notes are on the crystal's structure and ground state.", "The gap of a halide in r²SCAN is typically 25 to 35% too narrow, by our tests."], "caution": "Some of these results are doubtful; see the notes after them.", "structure": {"cell": {"a": 9.064, "b": 5.539, "c": 11.132}, "sites": [["Na", "4c", 0.136, 0.25, 0.0543], ["Ba", "4c", 0.0278, 0.25, 0.6728], ["Zr", "4c", 0.2517, 0.25, 0.3596], ["F", "4c", 0.0203, 0.25, 0.3293], ["F", "8d", 0.0745, 0.5176, 0.8879], ["F", "8d", 0.1703, 0.0088, 0.4839], ["F", "8d", 0.2222, 0.0033, 0.2235]], "relaxed_in": "r²SCAN", "starting_structure": "a measured one from the Crystallography Open Database"}, "values": {"gap_slope_with_pressure_meV_per_GPa": 2.0, "gap_slope_with_log_volume_eV": -0.1, "least_direct_gap_slope_with_log_volume_eV": -0.17, "hydrostatic_bulk_modulus_GPa": 52.1}, "ground_state": {"method": "r²SCAN", "program": "dft", "energy_above_hull_meV_per_atom": 0, "band_gap_eV": 7.0, "magnetic_order": "none"}, "notes_on_the_results": {"notes": ["With 2% less and more volume (steps of 0.02 in ln V), and the shape and atoms relaxed, the pressure changes by +1.10 and −0.98 GPa, which is a bulk modulus of 52.1 GPa. Each 1% of volume changes a by 0.39%, b by 0.21% and c by 0.40%.", "The r²SCAN gap changes by +3 meV when squeezed and by −1 meV when stretched, so dE/d ln V is −0.10 eV and dE/dP is 2.0 meV per GPa. The two sides differ, so that slope is rough.", "The least direct gap changes by +5 meV when squeezed and by −2 meV when stretched, so its dE/d ln V is −0.17 eV and its dE/dP is 3.2 meV per GPa. The two sides differ, so that slope is rough.", "A slope of under 1 eV in the volume is within the method's error, so even its sign is unsure."]}, "run_times": {"this_property": ["r²SCAN relaxation in a fixed cell, 6 runs (40 atoms, 72 k-points): from 14 s (1 step) to 49 s (4 steps) on 16 vCPUs, summing to 3.0 min.", "r²SCAN single point with band energies, 3 runs (40 atoms, 16 k-points, bands at 17 k-points): 10 to 16 s each on 16 vCPUs, summing to 42 s.", "Together these used 60 vCPU-minutes."]}}